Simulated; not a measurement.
{"formula": "BiNiPtO6", "space_group": "P4_2nm", "property": "electric field gradients and quadrupole couplings", "method": {"name": "r²SCAN+U (U = 2.4 eV on Ni)", "program": "our DFT code", "known_error": "In our tests on 74 crystals, none a known magnet or with a U, 83 quadrupole couplings lay typically 10% from the measured ones, but small ones can be far off, and in four salts with nearly degenerate d orbitals Fe's Mössbauer splittings were mostly 1.6 to 3 times too large."}, "notes": ["The gradients are for atoms at rest. Vzz is the tensor's principal value of largest size. A coupling is the size of eQVzz/h, for the isotope's tabulated quadrupole moment Q (Stone, IAEA, INDC(NDS)-0833, 2021, and for Bi arXiv:2503.19488). A site's number counts its element's sites in the structure's order. The gradients are calculated with harder PAW data than usual, which can change the gradients at elements other than Bi by about a tenth.", "Spin–orbit coupling is left out, which can move the gradients at and beside Bi and Pt. In our tests it moved some heavy elements' by next to nothing, and Bi's in Bi₂Se₃ by over half.", "The gradient at Ni is less sure than the known error says. In our repeats of gradients over 0.3 × 10²¹ V/m² that passed our other checks, our DFT code's and VASP's sizes differed by over a quarter at 17 of 48 sites of Ni and 12 of 44 of Ir, against 4% of all others.", "The gradients are those of the magnetic state, whose order, uneven filling of the orbitals or slight distortion can give a site a gradient or an asymmetry that the structure's symmetry forbids. Where it makes a site's atoms differ, the largest is given. An NQR line leaves out the hyperfine field of that order, which would split it.", "The remaining notes are on the crystal's structure and ground state.", "In our tests on oxides of divalent Mn or Ni, the gap in r²SCAN with a U was mostly too narrow, by up to 1.8 eV.", "r²SCAN+U can choose the wrong magnetic order, or give one to a crystal that really has none."], "caution": "Some of these results are doubtful; see the notes after them.", "structure": {"cell": {"a": 4.673, "c": 9.587}, "sites": [["Bi", "2a", 0, 0, 0], ["Ni", "2a", 0, 0, 0.3327], ["Pt", "2a", 0, 0, 0.6681], ["O", "4c", 0.182, 0.182, 0.5031], ["O", "4c", 0.195, 0.195, 0.8241], ["O", "4c", 0.2052, 0.2052, 0.1737]], "relaxed_in": "r²SCAN+U (U = 2.4 eV on Ni)", "starting_structure": "a calculated one from the Alexandria database"}, "values": {"sites": {"Bi": {"Vzz_1e21_V_per_m2": 18.5, "asymmetry": 0.06, "Vzz_axis": "at right angles to c", "isotope": "209Bi", "quadrupole_coupling_size_MHz": 189, "highest_NQR_line_MHz": 31.4}, "Ni": {"Vzz_1e21_V_per_m2": -0.94, "asymmetry": 0.77, "isotope": "61Ni", "quadrupole_coupling_size_MHz": 3.68, "highest_NQR_line_MHz": 2.02}, "Pt": {"Vzz_1e21_V_per_m2": null}, "O1": {"Vzz_1e21_V_per_m2": -12.1, "asymmetry": 0.83, "isotope": "17O", "quadrupole_coupling_size_MHz": 7.49, "highest_NQR_line_MHz": 2.04}, "O2": {"Vzz_1e21_V_per_m2": -14.4, "asymmetry": 0.51, "isotope": "17O", "quadrupole_coupling_size_MHz": 8.91, "highest_NQR_line_MHz": 2.55}, "O3": {"Vzz_1e21_V_per_m2": 10.3, "asymmetry": 0.77, "isotope": "17O", "quadrupole_coupling_size_MHz": 6.35, "highest_NQR_line_MHz": 1.75}}}, "ground_state": {"method": "r²SCAN+U", "program": "our DFT code", "energy_above_hull_meV_per_atom": 62, "magnetic_order": "antiferromagnetic"}, "notes_on_the_results": {"notes": ["In 10²¹ V/m², Vzz comes out as −21.0 (asymmetry 0.89) at Pt. That isn't given as a value, since it's what is left of large parts that cancel, on which our codes have disagreed.", "Among the atoms of Bi, Vzz lies along 2 different directions.", "By Löwdin's projections, Bi's p orbital along the axis of Vzz holds 0.53 electrons, and the two across it 0.55 each on average. These counts move charge from anions to cations, so they compare only between sites with like neighbours, and to about 0.03 electron. In our tests an imbalance of under 0.2 electron followed the gradient poorly.", "Where the asymmetry is near 1, Vzz's sign and axis say little.", "The remaining notes are on the crystal's structure and ground state.", "The electrons with a U may settle in several states, and this is the lowest that a search found in this cell.", "The ground state's band edges weren't searched for again with spin–orbit coupling, so its gap with that may be too wide."]}, "run_times": {"this_property": ["Our DFT code, r²SCAN+U single point with electric field gradients, 2 runs (36 atoms, spin-polarised, 800 eV cutoff): 1.7 min (147 k-points) and 2.7 min (243 k-points) on 16 vCPUs (AMD EPYC).", "Our DFT code, r²SCAN+U single point (36 atoms, 243 k-points, spin-polarised): 82 s on 16 vCPUs (AMD EPYC).", "Together these used 93 vCPU-minutes."]}}